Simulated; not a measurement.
{"formula": "C20H24CuN18O8", "space_group": "P-1", "property": "pair of antisites", "of": {"defect": "N and O on each other's sites", "charge": 0}, "method": {"name": "r²SCAN+rVV10 supercell, relaxed in a fixed cell", "program": "dft", "known_error": "It wasn't checked against measurement; in our tests larger cells changed it by up to 0.52 eV, and may change it by more where the two atoms aren't neighbours or leave their sites."}, "notes": ["Only the neutral defect was calculated, though in a crystal with a gap a charged one may cost less.", "An element's sites are numbered in the order in which the structure lists them.", "The remaining notes are on the crystal's structure and ground state.", "Without a U, the gap in r²SCAN+rVV10 of a compound with moments on an open d shell can be several times too narrow.", "r²SCAN+rVV10 can choose the wrong magnetic order, or give one to a crystal that really has none."], "caution": "Some of these results are doubtful; see the notes after them.", "values": {"energy_to_exchange_two_nearby_atoms_eV": null}, "structure": {"cell": {"a": 7.737, "b": 9.461, "c": 10.692, "alpha": 76.54, "beta": 67.53, "gamma": 71.57}, "sites": [["Cu", "1a", 0, 0, 0], ["C", "2i", 0.1268, 0.5048, 0.6436], ["C", "2i", 0.1617, 0.3778, 0.5845], ["C", "2i", 0.2056, 0.6234, 0.5667], ["C", "2i", 0.2335, 0.8099, 0.1796], ["C", "2i", 0.2769, 0.3685, 0.4485], ["C", "2i", 0.3029, 0.2368, 0.3816], ["C", "2i", 0.3252, 0.613, 0.4312], ["C", "2i", 0.3619, 0.485, 0.3732], ["C", "2i", 0.4014, 0.8426, 0.821], ["C", "2i", 0.4189, 0.7364, 0.3472], ["O", "2i", 0.0637, 0.2399, 0.9252], ["O", "2i", 0.2255, 0.5497, 0.9212], ["O", "2i", 0.3058, 0.4792, 0.1046], ["O", "2i", 0.3774, 0.3184, 0.966], ["N", "2i", 0.1707, 0.9402, 0.1124], ["N", "2i", 0.2108, 0.9651, 0.7072], ["N", "2i", 0.2099, 0.0474, 0.1536], ["N", "2i", 0.2237, 0.9256, 0.8341], ["N", "2i", 0.3027, 0.4497, 0.9976], ["N", "2i", 0.2945, 0.9864, 0.2425], ["N", "2i", 0.3101, 0.838, 0.2606], ["N", "2i", 0.373, 0.9092, 0.6194], ["N", "2i", 0.4943, 0.8323, 0.6886], ["H", "2i", 0.0431, 0.6863, 0.0205], ["H", "2i", 0.0399, 0.5094, 0.7502], ["H", "2i", 0.1021, 0.2845, 0.6453], ["H", "2i", 0.1762, 0.249, 0.9396], ["H", "2i", 0.1782, 0.7226, 0.6127], ["H", "2i", 0.2277, 0.7006, 0.1689], ["H", "2i", 0.2346, 0.2717, 0.3032], ["H", "2i", 0.2421, 0.1494, 0.4555], ["H", "2i", 0.4265, 0.8078, 0.4105], ["H", "2i", 0.4586, 0.4759, 0.2688], ["H", "2i", 0.4662, 0.791, 0.8998], ["H", "2i", 0.4364, 0.3095, 0.7211]], "relaxed_in": "r²SCAN+rVV10", "starting_structure": "a measured one from the Crystallography Open Database"}, "ground_state": {"method": "r²SCAN+rVV10", "program": "dft", "energy_above_hull_meV_per_atom": 383, "magnetic_order": "ferromagnetic", "kind_of_order_is_decided_in_this_method": false}, "notes_on_the_results": {"notes": ["Those differ slightly, which adds to the error of any difference between the runs, and can by itself fail a check.", "Its energy isn't settled. It changes the moments of atoms over 5.0 Å away by up to 1.4 μB, so the supercell has left the crystal's magnetic state. In a supercell of 142 atoms that repeats every 10.2 Å, the calculation gave 1.82 eV for the exchange of N7–O1 (4.39 Å). The cell's net moment changed by −2.00 μB. A lone swap's energy in this crystal may be very different, so nothing here counts as a value. A learned potential (PET-OMat) finds the crystal itself ready to distort, which may be its own error, so DFT started from the undistorted crystal. Other minima weren't looked for, and one may be lower.", "The remaining notes are on the crystal's structure and ground state.", "Its volume ends 5% smaller than in the measured structure from which it began. The calculation leaves out thermal and zero-point expansion.", "The magnetic order is undecided, since the lowest states are too close to rank with confidence. The spins lie 7.7 Å or more apart and hardly couple, so they would be paramagnetic at all but the lowest temperatures."]}, "run_times": {"this_property": ["Choice of a supercell: 2 s on 16 vCPUs (AMD EPYC).", "The learned potential PET-OMat, relaxations of a supercell with an antisite pair (142 atoms, 58 defect positions): 24 min on 16 vCPUs (AMD EPYC).", "r²SCAN+rVV10 relaxation in a fixed cell, 56 runs (142 atoms, 6 k-points, spin-polarised): from 94 s (9 steps) to 6.9 min (37 steps) on 16 vCPUs (AMD EPYC), summing to 2.6 h.", "r²SCAN+rVV10 single point, 24 runs (spin-polarised): from 16 s (71 atoms, 12 k-points) to 98 s (142 atoms, 18 k-points) on 16 vCPUs (AMD EPYC), summing to 20 min.", "r²SCAN+rVV10 single point, 3 runs (142 atoms, 6 k-points, spin-polarised): 3.0 to 5.4 min each on 16 vCPUs (AMD EPYC), summing to 13 min.", "r²SCAN+rVV10 relaxation in a fixed cell (142 atoms, 6 k-points, spin-polarised, 47 steps): 89 min on 16 vCPUs (AMD EPYC).", "Together these used 80 vCPU-hours.", "Its runs, timed or not, include those on the perfect crystal."]}}